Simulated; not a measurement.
{"step": "IrF6* + H* → IrF5* + HF*", "covered_by": "H*, 6 in the cell, or 5.5 a nm²", "face": "Ir(211)", "about": "Part of a network of reactions for the thermal atomic layer deposition of Ir on itself. The slab was cut from the crystal at rev-vdW-DF2's lattice (a = 3.859 Å), and is 8.5 Å thick, with its lowest 50% of atoms held. It has (111) terraces three atoms wide, between (100) steps. In rev-vdW-DF2's tests of this slab with Cl, CO and an adatom, a finer k-mesh than the energies' moved an energy of adsorption by up to 0.008 eV (0.4%), a wider cell (where the site was the same) by 0.009 eV (0.5%), and more held layers by 0.02 eV (1.2%), where the percentages are of those energies' mean size.", "method": "Plane-wave PAW DFT in our DFT code. rev-vdW-DF2 made the structures and vibrations, from starts that learned potentials proposed, and r²SCAN+rVV10, optB88-vdW and RPBE are single points on those structures. optB88-vdW is close kin to rev-vdW-DF2, so their agreement shows little. RPBE has no dispersion, so it binds large fragments too weakly, to the slab and to each other. A star marks what is adsorbed. Energies are electronic, with no zero-point energy unless they say so. PET-MAD ran with D3 dispersion. The slab is Ir72, with its lowest 36 atoms held, in a cell of 1.09 nm² by 25 Å, with a dipole correction. Its k-mesh is 2×2 shifted for structures and 3×3 shifted for energies, which are extrapolated from a Gaussian smearing of 0.2 eV. Each energy had a search for lower electronic states. rev-vdW-DF2's also tested for a magnet, and the other methods have spin only where it found one. In a bond or a structure the slab's atoms are marked (s) and the layer's (l), and z is from the slab's highest atom under the layer alone. Atoms count as bonded within 1.22 times the sum of their covalent radii plus 0.1 Å, and hollows of different stacking aren't told apart. Wavenumbers are with the slab held still, so by the reduced mass the stretch of a bond to one of its atoms is too low, by up to about half where that atom is much the lighter. The layer is held still too, so the stretch of a heavy atom's bond to one of its light atoms can be several times too low. The layer's copies are spectators, and whatever the equation names is added to them. Every structure has that same count, which stay whole on the slab but are arranged anew, and its energy is taken against the layer alone, as its own search arranged it, which needn't be the lowest way. What is added can squeeze the spectators into the rest of a small cell, which can cost more than on a wide face at this coverage. Only a metal atom that is added, bare or in a complex, may bond to spectators, and not if one of its ligands is their like. Any other bond to one counts as another species, and so as another step. Whether such a layer would form, or last at a process's temperature, isn't tested here. Each reactant and product is at its lowest found, in a cell of its own with the whole layer. But IrF6* was sought by landing the free molecule, so a lower form may lie behind a barrier. A path may pass through such a form, and the values still count from the given one.", "the_layer_alone_in_rev-vdW-DF2": {"copies_by_their_bonds": {"H to 2 Ir": 6}}, "search": "The learned potential PET-MAD began 36 scans and 80 guesses with the bonds half made, tried tops in 80 further arrangements of the spectators, and refined the lowest. DFT tried 1 of its lowest paths, and a lower one may exist. Moves between sites, of the spectators too, are taken to be faster than the step.", "known_errors": ["Against 15 barriers of small molecules on Ru, Rh, Ir and NiAl, derived from measurements (three are those of functionals that match molecular beams, one of them RPBE), the mean absolute error was 0.41 eV (46% of the mean size) in rev-vdW-DF2, 0.50 (55%) in r²SCAN+rVV10, 0.35 (39%) in optB88-vdW and 0.16 (18%) in RPBE. On average rev-vdW-DF2 put the 7 from the gas 0.56 eV (77%) too low, the 5 splittings on the surface 0.29 eV (31%) too low and the 3 recombinations 0.28 eV (22%) too high. In rev-vdW-DF2, 29 differences between them of over 0.2 eV (0.87 on average) were 58% off, and 86% had the right sign. So rev-vdW-DF2 missed our pass mark (0.2 eV and 25%, with differences under 50% off and 85% right in sign). RPBE met it. Trends between faces are barely tested. No measured case had a halogen, a precursor or a large ligand, or was on Mo or a silicide.", "In all 26 whole reactions that were checked against tabulated enthalpies (of metal halides, carbonyls and RuO₄), all four methods put the way from the gaseous precursor to the film too far uphill, by a mean 1.6 to 1.9 eV a molecule (47% to 57% of the mean size). Their spread doesn't show this error, and how it's shared among the steps is unknown.", "That check is of clean faces. Among spectators only two values were checked, water's binding among O on Ru and CO's barrier to burning among O on Rh (with 0.44 of a layer, against the measured 0.5), and the mean absolute error was 0.18 eV (20% of the mean size) in rev-vdW-DF2, 0.33 (37%) in r²SCAN+rVV10, 0.18 (21%) in optB88-vdW and 0.27 (30%) in RPBE. These are too few for a pass.", "A lower arrangement may exist. A fragment that is no step's reactant has seldom had such a start.", "Of 161 random states and tops on covered faces, a search twice as long from another seed found one lower by over 0.1 eV for 29 (18%), by 1.12 eV at most, and only a higher one for 25. It found one for 1 of the 2 that had none.", "In 14 random cases with no spin in the narrower cells, VASP's r²SCAN+rVV10 gave the saddles' heights over their two ends within 0.008 eV of this program's on average (1.0% of their mean size), and 0.04 eV at worst."], "outcome": "On the lowest proposed path DFT couldn't converge this step's saddle, so the barrier is only an estimate, which may be too high or too low. The top is no stationary point: DFT relaxed it with its reacting coordinates held where PET-MAD's path was highest, and with springs on any other bond within the adsorbate that was about to part. ", "in_rev-vdW-DF2": {"apart": {"IrF6*": "F to 1 Ir (×3)", "H*": "H to 2 Ir"}, "at_the_top": {"bonds_to_the_slab_Å": {"Ir1–Ir(s)": [2.49], "F2–Ir(s)": [2.05], "F3–Ir(s)": [2.12], "F7–Ir(s)": [2.12], "H8–Ir(s)": [1.67]}, "own_bonds_Å": {"Ir1–F3": 2.06, "Ir1–F4": 1.89, "Ir1–F5": 1.89, "Ir1–F6": 1.92, "Ir1–F7": 2.05}, "bader_charge_e": -1.24, "bader_charges_e": {"Ir1": 1.78, "F2": -0.56, "F3": -0.58, "F4": -0.51, "F5": -0.51, "F6": -0.49, "F7": -0.58, "H8": 0.2}, "work_function_eV": {"the_layer_alone": 5.71, "with_it": 7.13}, "moment_of_the_cell_μB": 0.89, "wavenumbers_cm-1": "247i 38 58 65 89 90 101 118 158 166 176 220 221 312 367 369 393 412 463 538 546 598 617 1413", "to_the_nearest_spectators_Å": ["F3–H(l) 2.88", "F3–H(l) 2.94", "F5–H(l) 3.40"]}}, "notes": ["IrF6* is bound differently on the clean face (Ir to 1 Ir; F to 1 Ir (×3)), so the two faces' values are of unlike states.", "The clean face's top is no saddle."], "doubts": ["Some of these results are doubtful; see the notes after them."], "notes_on_the_results": {"doubts": ["In rev-vdW-DF2 1 of 5 starts of IrF6* on the clean face didn't stay as they were. The lowest of those became IrF5* + F*, 0.66 eV below the given state, which may be short-lived."]}, "run_times": ["a search for a fragment's layers with the learned potential PET-MAD (98 atoms): 2,523 s on 16 vCPUs (AMD EPYC).", "anneals by molecular dynamics, and relaxations with a learned potential, and not DFT (78 atoms): 129 s on one shared H100.", "relaxations with a learned potential, and not DFT (78 atoms): 1 s on one shared H100.", "rev-vdW-DF2 relaxation of a slab in our DFT code, 4 runs (78 atoms): 43 to 81 s each on 16 vCPUs (AMD EPYC, Intel Xeon).", "rev-vdW-DF2 single point on a slab in our DFT code, with a search for lower electronic states, 4 runs (78 to 86 atoms): 31 to 1,057 s each on 16 vCPUs (AMD EPYC, Intel Xeon).", "a search for a fragment's poses with the learned potential PET-MAD (79 atoms): 738 s on 16 vCPUs (AMD EPYC).", "a search for a step's saddles with the learned potential PET-MAD, 2 runs (80 to 86 atoms): 4,651 to 5,785 s each on 16 vCPUs (Intel Xeon).", "a search for a fragment's poses among spectators with the learned potential PET-MAD (85 atoms): 970 s on 16 vCPUs (Intel Xeon).", "rev-vdW-DF2 search for a saddle and its ends in our DFT code, with the learned potential PET-MAD choosing the steps (86 atoms): 7,266 s on 16 vCPUs (Intel Xeon).", "r²SCAN+rVV10 single point on a slab in our DFT code, with a search for lower electronic states, 2 runs (78 to 86 atoms): 154 to 612 s each on 16 vCPUs (AMD EPYC).", "optB88-vdW single point on a slab in our DFT code, with a search for lower electronic states, 2 runs (78 to 86 atoms): 61 to 277 s each on 16 vCPUs (AMD EPYC).", "RPBE single point on a slab in our DFT code, with a search for lower electronic states, 2 runs (78 to 86 atoms): 45 to 313 s each on 16 vCPUs (AMD EPYC, Intel Xeon).", "rev-vdW-DF2 force constants of an adsorbate by finite differences in our DFT code, 2 runs (86 atoms): 374 to 395 s each on 16 vCPUs (AMD EPYC)."]}